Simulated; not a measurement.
{"formula": "ZrNb3O6", "space_group": "R-3", "property": "vacancy", "of": {"defect": "Nb vacancy", "charge": 0}, "method": {"name": "r²SCAN supercell, relaxed in a fixed cell", "program": "dft", "known_error": "In 25 pure metals the vacancy's energy was 0.3 eV from the measured one on average and up to 1.1 eV off, and five vacancies other than O's in compounds with a gap were 0.2 to 1.1 eV too low; no alloy or metallic compound was checked, and of magnetic compounds only two oxides, whose O vacancies were 0.3 and 0.9 eV too high."}, "notes": ["It is in a supercell of 80 atoms that repeats every 10.6 Å.", "In the compound the chemical potential of Nb is at most its element's, and wherever it is lower, the vacancy costs less by as much.", "Only the neutral defect was calculated, though in a crystal with a gap a charged one may cost less.", "The remaining notes are on the crystal's structure and ground state.", "The gap in r²SCAN is typically 20 to 30% too narrow, by our tests."], "structure": {"cell": {"a": 8.179, "c": 14.559}, "sites": [["Zr", "6c", 0, 0, 0.2232], ["Nb", "18f", 0.0217, 0.2094, 0.4224], ["O", "18f", 0.0219, 0.2042, 0.6722], ["O", "18f", 0.0799, 0.503, 0.8302]], "relaxed_in": "r²SCAN", "starting_structure": "a guess, made by putting other elements into another crystal's structure, and relaxing or resizing it with learned potentials"}, "values": {"formation_energy_with_its_atom_put_in_its_element_eV": 4.25, "the_same_with_no_atom_moved_eV": 6.74, "element_as": "bcc Nb (space group Im-3m)", "change_of_net_moment_muB": 1.0}, "ground_state": {"method": "r²SCAN", "program": "dft", "energy_above_hull_meV_per_atom": 0, "magnetic_order": "none"}, "notes_on_the_results": {"notes": ["Relaxing moves the nearest atoms: 5 O by 0.10 Å outwards on average.", "The crystal's gap in r²SCAN is 1.22 eV, and the vacancy leaves 2.0 empty states in it, about 0.9 eV above the valence band. Further empty levels lie down to about 0.3 eV under the conduction band, and its filled levels lie up to about 0.1 eV above the valence band.", "A learned potential (PET-OMat) gave DFT its first guess, and found no other low minimum by pushing the atoms around this vacancy. Ten further starting structures for DFT had a new bond or two between the vacancy's anions, or one anion moved into the empty site. Those gave no clearly lower form. Also relaxed: the same site from a starting structure with an anion in the empty site, 0.86 eV higher (its largest move is O's 2.26 Å and its shortest new contact is Nb–O at 2.15 Å); the same site from a starting structure with an anion in the empty site, 1.01 eV higher (its largest move is O's 2.20 Å, its shortest new contact is Nb–O at 2.18 Å and its highest filled level lies about 0.5 eV above the valence band)."]}, "run_times": {"this_property": ["The learned potential PET-OMat, relaxations of a supercell with a vacancy (79 atoms, 1 defect position): 39 s on 16 vCPUs (Intel Xeon).", "r²SCAN relaxation in a fixed cell, 23 runs (2×2×2 k-mesh): from 37 s (80 atoms, 5 steps) to 1.9 min (79 atoms, spin-polarised, 5 steps) on 16 vCPUs (AMD EPYC), summing to 29 min.", "r²SCAN single point, 24 runs (79 atoms, spin-polarised): from 34 s (2×2×2 k-mesh) to 2.5 min (3×3×3 k-mesh) on 16 vCPUs (AMD EPYC), summing to 22 min.", "r²SCAN single point, 2 runs (20 atoms): 9 s (32 k-points) and 16 s (108 k-points) on 4 vCPUs (AMD EPYC).", "Together these used 14 vCPU-hours.", "Its runs, timed or not, include those on the perfect crystal, but not any shared ones behind its element's energy."]}}